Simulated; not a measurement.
{"film": "amorphous Ga–Zn oxide (Ga:Zn = 1:5)", "defect": "one added H", "method": "Plane-wave PAW DFT in VASP 6.6.1, with the potentials In_d, Ga_d_GW, Zn, O and H, at 450 eV, in a periodic amorphous cell of about 72 metal atoms, made self-consistent at the one k-point (¼, ¼, ¼). Each run begins with a rough one in PBEsol, which in a charged cell gives a BRMIX warning, as it starts from neutral atoms. Every run is a single point at a structure that r²SCAN relaxed in our DFT code, in a cell that a learned potential had quenched. A defect's structure is a minimum from a search about one site. It needn't be the lowest there, nor its charge the stable one. The cell has one defect for about 100 O, and a uniform background cancels any charge. Its O are matched to the perfect film's by the least movement, which also names any vacant site, and a distance from the defect is from the nearest of that site and its H. r²SCAN and LAK are meta-GGAs, and HSE06 is a screened hybrid. A shift is a core electron's binding energy, as XPS sees it, less its element's mean in the perfect cell. An initial-state shift has no hole, and is that of the depth of r²SCAN's 1s level, for the metals too. A shift with the hole comes from the cost in total energy of taking an electron from one atom's O 1s, In 3d, Ga 2p or Zn 2p shell and out of the cell, while the valence electrons relax, without spin, and the atoms and the other core electrons are held. That cost less the 1s level's depth is set against its mean over eight O, or two atoms of that metal, drawn at random from the perfect cell, and the difference is added to the initial-state shift. A defect's cell is aligned with the perfect one on the levels of the half of the atoms that lie furthest from the defect. The atoms described are any hydroxyl's O, the nearest metal to any H on metal and, where electrons are trapped, the nearby metal or pair of metals whose spheres gain most s electrons in r²SCAN. Beside an H, those must also match the metals that hold the electrons in our DFT code. If that leaves no O or no metal, the most changed one is added, which is that within 4 Å whose 1s level the defect moves most, up or down. In, Ga and Zn count as bonded to O within 2.65, 2.35 and 2.5 Å, and to H within 2.45, 2.2 and 2.25, and H to O within 1.3.", "film's_making": "The film is modelled by 7 cubic, periodic and stoichiometric cells of 150 atoms, with no surface and no hydrogen of their own. A learned potential cooled each from a melt, at 30 K/ps from 1,900 to 700 K, at no pressure. Most compositions were cooled more slowly, but those like this one then tend to crystallise. 1 more of this film's cells was dropped for beginning to crystallise. r²SCAN relaxed the cells to zero pressure, though a cube keeps a shear stress of about 1 GPa, and aged them: it put a vacancy (neutral, and +2) or a proton at each O, or a hydride beside each metal atom, relaxed, undid that and relaxed again, and kept any form that was over 0.04 eV lower with no O–O or metal–metal bond. A wider search can still find lower ones. A sputtered or ALD film isn't made so, and its structure may differ.", "known_errors": "An initial-state shift can have the wrong sign beside a defect: in our first 450 or so defects, r²SCAN's hole added 0.4 to 1.0 eV at a hydroxyl, and took 0.3 to 1.0 eV from a metal with trapped electrons, 0.2 ± 0.1 from a hydride's metal and 0.1 ± 0.2 from an O beside a vacancy. Beside a charged defect that was alone, with no free carriers, the shifts would be roughly 0.2 eV higher for each positive charge and lower for each negative one, which can be 100% of them, and that isn't added. The few drawn atoms leave the zero of the shifts with a hole unsure by about 0.04 eV, or 8% of a shift of 0.5 eV. In five defects' cells, a cutoff of 600 eV or four k-points moved r²SCAN's shifts by at most 0.01 eV, or 2% of their mean size. Between gases, such shifts were within about 5% of those of PySCF with all electrons, though each metal had only two or three gases. No larger cell was tried, and no second code has repeated a film.", "lab_check": "Against hydroxyls' measured O 1s shifts in eight crystalline hydroxides and oxyhydroxides, r²SCAN's were 14% (0.16 eV) off on average, mostly too small, which passes our bar of 25%. LAK's and HSE06's were 12% off. In amorphous InGaZnO₄, ZnGa₂O₄ and ZnAl₂O₄, seven separations of O 1s from a metal's line, less the same in that metal's own oxide, were 92% (0.23 eV) off in r²SCAN, which misses that bar, though the sources themselves scatter by 0.1 to 0.3 eV. The shifts of metal–metal bonds in GaSe and InSe had the right sign and were 33% too small, but are too few for a test. No shift at a vacancy or a hydride was checked.", "series": "XPS shifts: added H atoms in amorphous Ga–Zn oxide (Ga:Zn = 1:5)", "cell": {"name": "cell 7, site 113", "atoms_with_no_defect": "Ga12 Zn60 O78", "side_Å": 12.29, "film's_density_g/cm³": 5.27}, "charge": "+1", "hydrogen_is": "a hydroxyl", "atoms_within_4_Å_of_the_defect_or_described_below,_by_their_numbers_in_this_cell,_xyz_in_Å": "H 150: 0.00 0.00 0.00; O 114: -0.20 -0.95 0.14; O 138: 1.07 1.58 0.13; Zn 58: 0.60 -1.43 1.89; Zn 49: 1.51 0.85 -1.79; Zn 54: -2.13 -1.44 -0.41; Zn 47: 1.83 -2.01 -0.61; O 93: 1.45 -0.97 -2.20; Zn 43: 2.52 0.61 1.07; Zn 13: -0.22 2.54 1.31; O 113: -2.74 0.37 -1.16; O 127: 0.06 1.88 -2.58; O 110: 1.96 -0.29 2.72; Zn 24: -3.10 1.08 0.81; O 107: -3.02 -0.83 1.39; Zn 33: 0.47 3.19 -1.23; O 136: -0.46 1.68 3.00; Zn 70: -1.74 1.17 -2.83; O 120: -2.07 2.77 0.68; O 116: 3.45 -0.81 -0.07; O 145: 1.70 -2.93 1.12; O 78: -1.60 -3.12 0.86; O 88: -0.70 -1.59 3.27; Ga 5: -2.13 -2.13 2.36; Zn 46: 0.27 -1.80 -3.49", "about_this_form": ["The perfect film here is a lower form of the cell, to which the search for this defect led, though the drawn atoms are the first form's."], "atoms": [{"line": "O 1s of atom 114", "is": "a hydroxyl's O", "neighbours_(and_how_many_O_each_metal_has)": "Zn at 1.98 Å (4 O), Zn at 2.07 Å (5 O), Zn at 2.40 Å (5 O); H at 0.977 Å", "from_the_defect_Å": 0.98, "in_the_perfect_film": "Zn at 1.92 Å (4 O), Zn at 1.97 Å (4 O), Zn at 1.98 Å (5 O), Zn at 2.25 Å (5 O)", "moved_from_there_Å": 0.2, "initial-state_shift_in_r²SCAN_eV": 0.19, "of_which_the_change_from_the_perfect_film_eV": 0.79, "shift_with_the_hole_eV": {"r²SCAN": 0.79, "LAK": 0.95, "HSE06": 0.81}}, {"line": "Zn 2p of atom 49", "is": "the most changed metal within 4 Å", "neighbours": "O at 1.86, 1.95, 1.96 and 2.10 Å; nearest metal Zn at 2.62 Å", "from_the_defect_Å": 2.49, "in_the_perfect_film": "O at 1.91, 1.97, 1.97 and 2.01 Å; nearest metal Zn at 2.71 Å", "moved_from_there_Å": 1.18, "initial-state_shift_in_r²SCAN_eV": -0.26, "of_which_the_change_from_the_perfect_film_eV": 0.29, "shift_with_the_hole_eV": {"r²SCAN": -0.33, "LAK": -0.38, "HSE06": -0.38}}], "other_atoms_within_4_Å": {"columns": "the atom (and its neighbours), its distance from the defect in Å, its initial-state shift in r²SCAN, and the change in that from the perfect film, in eV", "rows": ["O 138 (Zn4) 1.91 -0.02 0.15", "Zn 58 (4 O) 2.45 -0.03 0.08", "Zn 54 (5 O) 2.60 -0.19 0.10", "Zn 47 (5 O) 2.78 -0.20 0.20", "O 93 (Zn4) 2.80 -0.50 0.43", "Zn 43 (4 O) 2.81 0.17 0.13", "Zn 13 (4 O) 2.86 -0.13 0.17", "O 113 (Zn4, was Zn5) 2.99 -0.19 -0.01", "O 127 (Zn4) 3.19 -0.02 0.02", "O 110 (GaZn3) 3.37 0.48 0.07", "Zn 24 (4 O) 3.38 0.18 -0.04", "O 107 (GaZn3) 3.43 0.21 -0.01", "Zn 33 (4 O) 3.45 0.35 0.16", "O 136 (Zn3) 3.47 -0.28 0.02", "Zn 70 (5 O) 3.52 0.03 -0.04", "O 120 (Zn4) 3.52 0.06 0.02", "O 116 (GaZn3) 3.54 0.39 0.10", "O 145 (Zn4) 3.57 0.10 0.25", "O 78 (GaZn3) 3.61 -0.11 0.08", "O 88 (GaZn2) 3.71 -0.33 0.03", "Ga 5 (4 O) 3.83 0.06 -0.01", "Zn 46 (4 O) 3.93 -0.20 0.10"]}, "initial-state_shifts_in_r²SCAN_of_the_cell's_77_O_other_than_a_hydroxyl's": {"mean_change_from_the_perfect_film_of_the_12_within_4_Å_eV": 0.1, "greatest_eV": {"here": 0.93, "at_the_same_sites_in_the_perfect_film": 0.97}, "number_over_+0.8_eV": {"here": 1, "at_the_same_sites_in_the_perfect_film": 1}}, "rough_addition_to_the_shifts_beside_the_defect_if_it_were_alone,_with_no_background_or_free_carriers,_as_a_point_charge_in_the_film's_calculated_static_permittivity_eV": 0.25, "mean_seconds_for_one_hole_on_16_vCPUs,_with_the_last_two_starting_from_r²SCAN's_orbitals": {"the start in PBEsol": 286, "r²SCAN": 240, "LAK": 278, "HSE06": 2204}, "run_times": ["r²SCAN ground state, with core levels and field gradients, in VASP, 2 runs (150 to 151 atoms): 443 to 504 s each on 16 vCPUs (AMD EPYC).", "single points with a core hole in r²SCAN, then LAK, then HSE06, in VASP, 2 runs (151 atoms): 2,821 to 3,197 s each on 16 vCPUs (AMD EPYC).", "LAK ground state, with core levels and field gradients, in VASP (151 atoms): 476 s on 16 vCPUs (Intel Xeon).", "HSE06 ground state, with core levels and field gradients, in VASP (151 atoms): 2,676 s on 16 vCPUs (AMD EPYC)."]}